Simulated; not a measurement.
{"formula": "Sr2NiPd4Sb3", "space_group": "P-4m2", "property": "Bader charges", "method": {"name": "r²SCAN, with Bader's analysis of the density", "program": "our DFT code", "known_error": "In our tests on over 100 crystals, our DFT code's and VASP's mean charges of an element differed by 0.01 e in the median, and by about 0.3 e at most, in perchlorates, where our DFT code's match a calculation with all the electrons."}, "notes": ["Sites are numbered by element in the order of the structure's list, and are given only where an element's atoms differ by 0.05 e or more.", "A Bader charge is not an oxidation state: in a salt it's usually smaller, and in an alloy it also counts how the atoms share the space.", "Our own script averages the atoms' charges, and gives any maximum of the density on a bond between two like atoms of a non-metal or metalloid to those atoms.", "Electrons between the atoms, as in an electride, count as an atom's unless the density has a maximum there.", "The values leave out spin–orbit coupling.", "The remaining notes are on the crystal's structure and ground state.", "r²SCAN can give a metal moments that are too large, or that the real one lacks, and can choose the wrong order."], "caution": "The crystal's structure or ground state is in some doubt; see the notes after the results.", "structure": {"cell": {"a": 4.567, "c": 10.569}, "sites": [["Sr", "2g", 0, 0.5, 0.2452], ["Ni", "1a", 0, 0, 0], ["Pd", "1c", 0.5, 0.5, 0.5], ["Pd", "1d", 0, 0, 0.5], ["Pd", "2g", 0, 0.5, 0.8822], ["Sb", "1b", 0.5, 0.5, 0], ["Sb", "2g", 0, 0.5, 0.6328]], "relaxed_in": "r²SCAN", "starting_structure": "a calculated one from the Alexandria database"}, "values": {"mean_charges_e": {"Sr": 1.43, "Ni": 0.06, "Pd": -0.67, "Sb": -0.08}, "charges_of_unlike_sites_e": {"Pd1": -0.55, "Pd2": -0.55, "Pd3": -0.8}, "mean_basin_volumes_Å3": {"Sr": 19.0, "Ni": 16.6, "Pd": 22.3, "Sb": 25.6}}, "ground_state": {"method": "r²SCAN", "program": "our DFT code", "energy_above_hull_meV_per_atom": 75, "magnetic_order": "antiferromagnetic", "kind_of_order_is_decided_in_this_method": false}, "notes_on_the_results": {"notes": ["The remaining notes are on the crystal's structure and ground state.", "The magnetic order is undecided, since the lowest states are too close to rank with confidence."]}, "run_times": {"this_property": ["Our DFT code, r²SCAN single point with Bader charges, with its SCF unconverged (40 atoms, 128 k-points, spin-polarised): 45 min on 16 vCPUs (AMD EPYC).", "Our DFT code, r²SCAN single point with Bader charges (40 atoms, 128 k-points, spin-polarised): 63 min on 32 vCPUs (Intel Xeon).", "Together these used 45 vCPU-hours."]}}